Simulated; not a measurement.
{"formula": "EuVO4", "space_group": "I4_1/a", "property": "electronic permittivity and Born charges", "method": {"name": "HSE06 perturbation theory, with the ions held, on the structure from r²SCAN, in its magnetic order", "program": "dft", "known_error": "In our tests of HSE06 on 15 magnetic insulators, beside four in which it gave no value or didn't finish, the electronic permittivity was typically 6% from the measured one, and no crystal's mean error was much over 10%, except in two compounds of Eu, whose values were 20 and 51% too high."}, "notes": ["The indices and the reflectance, at normal incidence, hold well below the gap and above the vibrations, and the polarisability is by Clausius and Mossotti's relation. A single permittivity is a mean over directions, and the single index and the reflectance follow from the mean electronic permittivity. The principal indices are listed lowest first, and the birefringence is their spread.", "Tensors have x along a and y in the plane of a and b, and a Born tensor is that of the atom at its site's listed position, with a row for each direction of the field.", "The structure's stability wasn't tested in HSE06.", "The remaining notes are on the crystal's structure and ground state.", "A real form can lie above another if it is made at high pressure or temperature. DFT can also misrank two forms, as r²SCAN puts rutile above anatase, and hcp Co above bcc.", "r²SCAN puts Eu's filled 4f levels too high, which narrows the gap of a compound of divalent Eu or closes it, and its volume can be 5% too small. It also binds trivalent Eu too weakly, by about 0.6 eV for each Eu atom beyond its usual error, in our test against measurement.", "Beside the open 4f shell of trivalent Ce, Eu or Yb, the gap in r²SCAN usually opens at the 4f levels, and was 4 to 8 times too narrow in our tests on five oxides.", "r²SCAN can choose the wrong magnetic order, or give one to a crystal that really has none."], "caution": "Some of these results are doubtful; see the notes after them.", "values": {"electronic_permittivity": 4.5, "refractive_index": 2.12, "principal_refractive_indices": [2.074, 2.144, 2.144], "birefringence": 0.07, "reflectance_below_the_gap": 0.129, "electronic_polarisability_Å3_per_formula_unit": 9.5, "electronic_permittivity_tensor": [[4.6, 0, 0], [0, 4.6, 0], [0, 0, 4.3]], "born_charges_e": [{"site": "Eu", "mean": 4.64, "tensor": [[4.71, -0.16, 0], [0.16, 4.71, 0], [0, 0, 4.48]]}, {"site": "V", "mean": 4.63, "tensor": [[4.82, 0.25, 0], [-0.25, 4.82, 0], [0, 0, 4.25]]}, {"site": "O", "mean": -2.32, "tensor": [[-1.89, 1.02, -0.42], [1.06, -2.88, 1.07], [-0.33, 1.09, -2.18]]}]}, "structure": {"origin_choice": 2, "cell": {"a": 5.094, "c": 11.4}, "sites": [["Eu", "4a", 0, 0.25, 0.125], ["V", "4b", 0, 0.25, 0.625], ["O", "16f", 0.1404, 0.0007, 0.7054]], "relaxed_in": "r²SCAN", "starting_structure": "a calculated one from the Materials Project"}, "ground_state": {"method": "r²SCAN", "program": "dft", "energy_above_hull_meV_per_atom": 12, "magnetic_order": "ferromagnetic", "kind_of_order_is_decided_in_this_method": false}, "notes_on_the_results": {"notes": ["Where the gap without exact exchange is narrow or closed, as it is here, HSE06's electronic permittivity can be far off.", "The remaining notes are on the crystal's structure and ground state.", "The crystal lies 12 meV per atom above another structure of this formula, one from the Materials Project in space group I4_1/amd.", "Its Eu has a moment of about 6 μB, which marks it as trivalent, or nearly so. The real trivalent ion has no moment in its ground state, since its orbital moment, which is left out here, cancels its spin. r²SCAN also puts its one empty majority-spin 4f level at or just above the Fermi level, which closes any real gap or makes it far too narrow.", "The magnetic order is undecided, since the lowest states are too close to rank with confidence.", "The gap depends on the order: in r²SCAN and on the same k-points, another state, with opposed spins and no net moment, has a gap that is 0.08 eV wider."]}, "run_times": {"this_property": ["HSE06 single point (12 atoms, 75 k-points, spin-polarised): 83 s on 16 vCPUs (Intel Xeon).", "HSE06 DFPT permittivity and Born charges with their ground state (12 atoms, 75 k-points, further k-points of its own for the field's response, spin-polarised): 5.4 min on 32 vCPUs (Intel Xeon).", "Together these used 3.2 vCPU-hours."]}}